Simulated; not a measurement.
{"material": "Sr₀.₅Pb₀.₅Sn₀.₅Ti₀.₅O₃/KTa₀.₇₅Nb₀.₂₅O₃ on BaTiO₃(001)", "family": "junctions of perovskite oxides", "design": {"substrate": "BaTiO3", "face": "001", "first": "Sr0.5Pb0.5Sn0.5Ti0.5O3", "second": "KTa0.75Nb0.25O3"}, "junction": "Sr₀.₅Pb₀.₅Sn₀.₅Ti₀.₅O₃/KTa₀.₇₅Nb₀.₂₅O₃ on BaTiO₃(001)", "structure": "perovskite", "substrate": "BaTiO₃", "face": "(001)", "method": {"program": "dft", "version": "0.2.0 for most permittivities and relaxations of superlattices", "settings": "PAW at 520 eV. Each layer is relaxed in r²SCAN as a strained bulk crystal. Its band edges are those of a dielectric-dependent hybrid, which is PBE0 with its share of exact exchange set once to the inverse of the layer's electronic permittivity in r²SCAN. r²SCAN adds the shifts from a finer k-mesh and from spin–orbit coupling. The potentials at the atoms of an r²SCAN superlattice line up the two layers, whose middles are held while the interfaces relax, and the barriers are the mean of its two interfaces'."}, "check_against_measurements": {"summary": "The barrier for holes was compared with five measured junctions (Schafranek et al., 2011; Treske et al., 2015; Baniecki et al., 2017; Kim et al., 2019; Hoffmann et al., 2026), which are too few for a verdict. Two of the five are photoemission values that their authors think 0.3 and 0.4 eV too small, and two more junctions were left out since laboratories disagree. Its mean error was 0.58 eV in a value, more than the measured values' mean size of 0.34 eV, and 0.43 eV in a change between two junctions, which beats predicting no change (0.73 eV) only through one of the five. Two barriers calculated as 1.1 eV were measured as 0.16 and 0.30 eV, and one calculated as −0.54 eV as 0.15 eV. HSE06, which hadn't been chosen beforehand, did better on the same five, with 0.37 eV in a value and 0.16 eV in a change. The barrier for electrons did worse than predicting no change, with a mean error of 1.2 eV on six junctions, whose values were derived from valence offsets and gaps, or from tunnelling fits that their authors call underestimates (Kim et al., 2017 and 2019; Cho et al., 2021). Alloys and the gaps are unchecked.", "properties": {"barrier for holes": {"bar": "missed, with too few cases, an error in a change of 0.43 eV, against a bar of 0.35 and 0.73 for predicting no change, and an error in a value of 0.58 eV, against a bar of 0.17", "least_change_taken_as_resolved": "0.75 eV"}}, "failed": {"barrier for electrons": "an error in a change of 0.83 eV, against a bar of 0.13 and 0.27 for predicting no change"}}, "warnings": "An alloy is one small ordered cell, the interfaces are undoped, and the atoms don't vibrate. Whether a layer could be grown, or would relax its strain, separate or take another structure, is untested. Each bulk layer keeps a centre of inversion, so a ferroelectric is calculated unpolarised. The superlattice's free planes can polarise. In five junctions with a titanate, barring their moves in the plane changed the r²SCAN line-up by up to 0.05 eV. Relaxed in the DFT code's r²SCAN, eleven alloys' lattice constants lay from 0.1% below to 0.8% above the interpolated ones, so an alloy's strains can be out by that much. Two B cations in equal amounts are in rock-salt order, whose gap may be far from a random alloy's. The layers share an AO plane at one interface and a BO₂ plane at the other, and the barriers are the mean of the two. Those planes leave no charge even where the cations' valences differ, so any electron gas is left out.", "definitions": "The barrier for electrons is the second layer's conduction edge less the first's, and that for holes is the first's valence edge less the second's. Of the four methods, the last is the result, and the only one that the check against measurements speaks of. The substrate only sets the lattice in the plane. Strain is positive under tension, against a lattice that in an alloy is interpolated linearly between calculated ones.", "barriers_from_the_first_layer_into_the_second_eV": {"r²SCAN": {"electrons": -1.018, "holes": 0.469}, "HSE06": {"electrons": -1.168, "holes": 0.695}, "dielectric-dependent hybrid": {"electrons": -1.091, "holes": 0.698}, "that hybrid with spin–orbit coupling": {"electrons": -1.076, "holes": 0.706}}, "calculated_alignment": "staggered (type II)", "layers": [{"material": "Sr₀.₅Pb₀.₅Sn₀.₅Ti₀.₅O₃", "is_an_ordered_model_of_an_alloy": true, "strains_along_the_cell_vectors_in_the_plane_percent": [0.12, 0.12], "principal_strains_in_the_plane_percent": [0.12, 0.12], "strain_along_the_growth_percent": -0.23, "mean_bonds_A": {"Sn–O": 2.056, "Ti–O": 1.966}, "mean_B_O_B_angles_degrees": {"in the plane": 166.3, "across the plane": 164.0}, "electronic_permittivity_r2scan": 5.38, "share_of_exact_exchange": 0.186, "orbitals_of_the_edges_r2scan": {"valence": {"O 2p": 0.718, "Pb 6s": 0.272}, "conduction": {"O 2s": 0.087, "O 2p": 0.046, "Sn 5s": 0.089, "Ti 3d": 0.686, "Pb 6p": 0.089}}, "gap_eV": {"r²SCAN": 2.841, "HSE06": 3.688, "dielectric-dependent hybrid": 3.889, "that hybrid with spin–orbit coupling": 3.816}, "structure_before_relaxing_A": {"symbols": ["O", "O", "O", "O", "O", "O", "O", "O", "O", "O", "O", "O", "Sn", "Ti", "Ti", "Sn", "Sr", "Pb", "Sr", "Pb"], "cell": [[5.649, 0.0, 0.0], [0.0, 5.649, 0.0], [0.0, 0.0, 7.974065]], "positions": [[1.271025, 1.553475, -0.199326], [4.095525, 1.271025, 0.199326], [1.553475, 4.377975, -0.199326], [4.377975, 4.095525, 0.199326], [0.282486, 0.0, 1.993516], [2.542014, 2.8245, 1.993516], [1.271025, 1.553475, 4.186359], [4.095525, 1.271025, 3.787706], [1.553475, 4.377975, 4.186359], [4.377975, 4.095525, 3.787706], [-0.282486, 0.0, 5.980549], [3.106986, 2.8245, 5.980549], [0.0, 0.0, 0.0], [2.8245, 2.8245, 0.0], [0.0, 0.0, 3.987033], [2.8245, 2.8245, 3.987033], [2.8245, 0.0, 1.993516], [0.0, 2.8245, 1.993516], [2.8245, 0.0, 5.980549], [0.0, 2.8245, 5.980549]]}, "structure_after_relaxing_A": {"symbols": ["O", "O", "O", "O", "O", "O", "O", "O", "O", "O", "O", "O", "Sn", "Ti", "Ti", "Sn", "Sr", "Pb", "Sr", "Pb"], "cell": [[5.649, 0.0, 0.0], [-0.0, 5.649, 0.0], [-0.014542, -0.00306, 7.961441]], "positions": [[1.37218, 1.499329, 7.726376], [4.109346, 1.348941, 0.182353], [1.525112, 4.296999, 7.779088], [4.262278, 4.146612, 0.235065], [0.276812, 0.047784, 2.037642], [2.547263, 2.807621, 1.943777], [1.309155, 1.443271, 4.21837], [4.165422, 1.283439, 3.798853], [1.469036, 4.362501, 4.162588], [4.325302, 4.202669, 3.743071], [5.357645, -0.050844, 5.923799], [3.087195, 2.838319, 6.017664], [0.0, 0.0, -0.0], [2.8245, 2.8245, 0.0], [-0.007271, -0.00153, 3.980721], [2.817229, 2.82297, 3.980721], [2.831343, -0.047797, 1.988431], [-0.0424, 2.782605, 1.990733], [2.803114, 0.044737, 5.97301], [0.027858, 2.863335, 5.970709]]}}, {"material": "KTa₀.₇₅Nb₀.₂₅O₃", "is_an_ordered_model_of_an_alloy": true, "strains_along_the_cell_vectors_in_the_plane_percent": [0.07, 0.07], "principal_strains_in_the_plane_percent": [0.07, 0.07], "strain_along_the_growth_percent": -0.03, "mean_bonds_A": {"Ta–O": 1.996, "Nb–O": 1.998}, "mean_B_O_B_angles_degrees": {"in the plane": 180.0, "across the plane": 180.0}, "electronic_permittivity_r2scan": 5.11, "share_of_exact_exchange": 0.196, "orbitals_of_the_edges_r2scan": {"valence": {"O 2p": 1.0}, "conduction": {"Ta 5d": 0.439, "Nb 4d": 0.556}}, "gap_eV": {"r²SCAN": 2.291, "HSE06": 3.215, "dielectric-dependent hybrid": 3.495, "that hybrid with spin–orbit coupling": 3.445}, "structure_before_relaxing_A": {"symbols": ["O", "O", "O", "O", "O", "O", "O", "O", "O", "O", "O", "O", "Ta", "Ta", "Ta", "Nb", "K", "K", "K", "K"], "cell": [[5.649, 0.0, 0.0], [0.0, 5.649, 0.0], [0.0, 0.0, 7.979608]], "positions": [[1.271025, 1.553475, -0.199496], [4.095525, 1.271025, 0.199496], [1.553475, 4.377975, -0.199496], [4.377975, 4.095525, 0.199496], [0.282442, 0.0, 1.994902], [2.542058, 2.8245, 1.994902], [1.271025, 1.553475, 4.1893], [4.095525, 1.271025, 3.790308], [1.553475, 4.377975, 4.1893], [4.377975, 4.095525, 3.790308], [-0.282442, 0.0, 5.984706], [3.106942, 2.8245, 5.984706], [0.0, 0.0, 0.0], [2.8245, 2.8245, 0.0], [0.0, 0.0, 3.989804], [2.8245, 2.8245, 3.989804], [2.8245, 0.0, 1.994902], [0.0, 2.8245, 1.994902], [2.8245, 0.0, 5.984706], [0.0, 2.8245, 5.984706]]}, "structure_after_relaxing_A": {"symbols": ["O", "O", "O", "O", "O", "O", "O", "O", "O", "O", "O", "O", "Ta", "Ta", "Ta", "Nb", "K", "K", "K", "K"], "cell": [[5.649, 0.0, 0.0], [0.0, 5.649, 0.0], [-5.1e-05, -0.000129, 7.980948]], "positions": [[1.412144, 1.412129, 7.98084], [4.236787, 1.412151, 9e-05], [1.412162, 4.23672, 7.980859], [4.236804, 4.236742, 0.000108], [0.000127, 2.6e-05, 1.995136], [2.824382, 2.824532, 1.993841], [1.411073, 1.410976, 3.990568], [4.237982, 1.410964, 3.990363], [1.410967, 4.237907, 3.990585], [4.237875, 4.237895, 3.99038], [5.648822, -0.000155, 5.985812], [2.824566, 2.824339, 5.987107], [-0.0, -0.0, -0.0], [2.8245, 2.8245, -0.0], [-2.6e-05, -6.4e-05, 3.990474], [2.824474, 2.824436, 3.990474], [2.824468, -1.4e-05, 1.998566], [4e-06, 2.824497, 1.998582], [2.82448, -0.000115, 5.982382], [-5.6e-05, 2.824374, 5.982366]]}}], "superlattice": {"thicknesses_A": {"KTa₀.₇₅Nb₀.₂₅O₃": 21.9, "Sr₀.₅Pb₀.₅Sn₀.₅Ti₀.₅O₃": 25.9}, "atoms_held": [1, 3, 6, 8, 11, 14, 17, 20, 23, 26, 29, 31, 34, 36, 39, 42, 45, 48, 51, 53, 56, 59, 63, 66, 70, 73, 76, 79, 82, 85, 89, 92, 95, 98, 102, 105, 108, 111, 115, 118], "structure_before_relaxing_A": {"symbols": ["O", "O", "O", "O", "O", "O", "O", "O", "O", "O", "O", "O", "O", "O", "O", "O", "O", "O", "O", "O", "O", "O", "O", "O", "O", "O", "O", "O", "O", "O", "O", "O", "O", "Ta", "Ta", "Ta", "Ta", "Ta", "Ta", "Ta", "Ta", "Nb", "Nb", "Nb", "K", "K", "K", "K", "K", "K", "K", "K", "K", "K", "K", "O", "O", "O", "O", "O", "O", "O", "O", "O", "O", "O", "O", "O", "O", "O", "O", "O", "O", "O", "O", "O", "O", "O", "O", "O", "O", "O", "O", "O", "O", "O", "O", "O", "O", "O", "O", "O", "O", "O", "Sn", "Sn", "Sn", "Ti", "Ti", "Ti", "Ti", "Ti", "Ti", "Ti", "Sn", "Sn", "Sn", "Sr", "Sr", "Sr", "Pb", "Pb", "Pb", "Sr", "Sr", "Sr", "Sr", "Pb", "Pb", "Pb"], "cell": [[5.649, 0.0, 0.0], [0.0, 5.649, 0.0], [-0.047402, -0.0103, 47.82229]], "positions": [[1.364794, 1.401958, 47.822182], [1.412144, 1.412129, 7.98084], [1.412093, 1.412, 15.961788], [4.236736, 1.412022, 7.981038], [4.236685, 1.411893, 15.961986], [1.364812, 4.226549, 47.822201], [1.412162, 4.23672, 7.980859], [1.412111, 4.236591, 15.961807], [4.236753, 4.236613, 7.981056], [4.236702, 4.236484, 15.962004], [0.000127, 2.6e-05, 1.995136], [7.6e-05, -0.000103, 9.976084], [2.5e-05, -0.000232, 17.957032], [2.824382, 2.824532, 1.993841], [2.824331, 2.824403, 9.974789], [2.82428, 2.824274, 17.955737], [1.411073, 1.410976, 3.990568], [1.411022, 1.410847, 11.971516], [1.410971, 1.410718, 19.952464], [4.237982, 1.410964, 3.990363], [4.237931, 1.410835, 11.971311], [4.23788, 1.410706, 19.952259], [1.410967, 4.237907, 3.990585], [1.410916, 4.237778, 11.971533], [1.410865, 4.237649, 19.952481], [4.237875, 4.237895, 3.99038], [4.237824, 4.237766, 11.971328], [4.237773, 4.237637, 19.952276], [-0.000178, -0.000155, 5.985812], [-0.000229, -0.000284, 13.96676], [2.824566, 2.824339, 5.987107], [2.824515, 2.82421, 13.968055], [2.824464, 2.824081, 21.949003], [0.0, -0.0, -0.0], [-5.1e-05, -0.000129, 7.980948], [-0.000102, -0.000258, 15.961896], [2.824449, 2.824371, 7.980948], [2.824398, 2.824242, 15.961896], [-2.6e-05, -6.4e-05, 3.990474], [-7.7e-05, -0.000193, 11.971422], [-0.000128, -0.000322, 19.95237], [2.824474, 2.824436, 3.990474], [2.824423, 2.824307, 11.971422], [2.824372, 2.824178, 19.95237], [2.824468, -1.4e-05, 1.998566], [2.824417, -0.000143, 9.979514], [2.824366, -0.000272, 17.960462], [4e-06, 2.824497, 1.998582], [-4.7e-05, 2.824368, 9.97953], [-9.8e-05, 2.824239, 17.960478], [2.82448, -0.000115, 5.982382], [2.824429, -0.000244, 13.96333], [-5.6e-05, 2.824374, 5.982366], [-0.000107, 2.824245, 13.963314], [-0.000158, 2.824116, 21.944262], [1.382946, 1.501269, 23.702902], [1.368404, 1.498209, 31.664343], [1.353862, 1.495149, 39.625784], [4.10557, 1.347821, 24.12032], [4.091028, 1.344761, 32.081761], [4.076486, 1.341701, 40.043202], [4.109346, 1.348941, 0.182353], [1.535878, 4.298939, 23.755614], [1.521336, 4.295879, 31.717055], [1.506794, 4.292819, 39.678496], [4.258502, 4.145492, 24.173032], [4.24396, 4.142432, 32.134473], [4.229418, 4.139372, 40.095914], [4.262278, 4.146612, 0.235065], [0.273036, 0.046664, 25.975609], [0.258494, 0.043604, 33.93705], [0.243952, 0.040544, 41.898491], [2.543487, 2.806501, 25.881744], [2.528945, 2.803441, 33.843185], [2.514403, 2.800381, 41.804626], [1.305379, 1.442151, 28.156337], [1.290837, 1.439091, 36.117778], [1.276295, 1.436031, 44.079219], [4.161646, 1.282319, 27.73682], [4.147104, 1.279259, 35.698261], [4.132562, 1.276199, 43.659702], [1.46526, 4.361381, 28.100555], [1.450718, 4.358321, 36.061996], [1.436176, 4.355261, 44.023437], [4.321526, 4.201549, 27.681038], [4.306984, 4.198489, 35.642479], [4.292442, 4.195429, 43.60392], [5.368411, 5.600096, 21.900325], [5.353869, 5.597036, 29.861766], [5.339327, 5.593976, 37.823207], [5.324785, 5.590916, 45.784648], [3.083419, 2.837199, 29.955631], [3.068877, 2.834139, 37.917072], [3.054335, 2.831079, 45.878513], [-0.003776, -0.00112, 23.937967], [-0.018318, -0.00418, 31.899408], [-0.03286, -0.00724, 39.860849], [2.820724, 2.82338, 23.937967], [2.806182, 2.82032, 31.899408], [2.79164, 2.81726, 39.860849], [2.8245, 2.8245, -0.0], [-0.011047, -0.00265, 27.918688], [-0.025589, -0.00571, 35.880129], [-0.040131, -0.00877, 43.84157], [2.813453, 2.82185, 27.918688], [2.798911, 2.81879, 35.880129], [2.784369, 2.81573, 43.84157], [2.827567, 5.600083, 25.926398], [2.813025, 5.597023, 33.887839], [2.798483, 5.593963, 41.84928], [5.602824, 2.781485, 25.9287], [5.588282, 2.778425, 33.890141], [5.57374, 2.775365, 41.851582], [2.81388, 0.046677, 21.949536], [2.799338, 0.043617, 29.910977], [2.784796, 0.040557, 37.872418], [2.770254, 0.037497, 45.833859], [0.024082, 2.862215, 29.908676], [0.00954, 2.859155, 37.870117], [-0.005002, 2.856095, 45.831558]]}, "structure_after_relaxing_A": {"symbols": ["O", "O", "O", "O", "O", "O", "O", "O", "O", "O", "O", "O", "O", "O", "O", "O", "O", "O", "O", "O", "O", "O", "O", "O", "O", "O", "O", "O", "O", "O", "O", "O", "O", "Ta", "Ta", "Ta", "Ta", "Ta", "Ta", "Ta", "Ta", "Nb", "Nb", "Nb", "K", "K", "K", "K", "K", "K", "K", "K", "K", "K", "K", "O", "O", "O", "O", "O", "O", "O", "O", "O", "O", "O", "O", "O", "O", "O", "O", "O", "O", "O", "O", "O", "O", "O", "O", "O", "O", "O", "O", "O", "O", "O", "O", "O", "O", "O", "O", "O", "O", "O", "Sn", "Sn", "Sn", "Ti", "Ti", "Ti", "Ti", "Ti", "Ti", "Ti", "Sn", "Sn", "Sn", "Sr", "Sr", "Sr", "Pb", "Pb", "Pb", "Sr", "Sr", "Sr", "Sr", "Pb", "Pb", "Pb"], "cell": [[5.649, 0.0, 0.0], [0.0, 5.649, 0.0], [-0.047402, -0.0103, 47.82229]], "positions": [[1.376028, 1.350291, 47.715768], [1.412144, 1.412129, 7.98084], [1.408297, 1.409458, 15.952882], [4.236736, 1.412022, 7.981038], [4.237697, 1.410229, 15.965983], [1.383203, 4.196928, 47.705375], [1.412162, 4.23672, 7.980859], [1.408203, 4.238083, 15.955944], [4.236753, 4.236613, 7.981056], [4.23795, 4.237055, 15.969163], [0.041659, -0.006224, 1.993461], [7.6e-05, -0.000103, 9.976084], [0.016462, 0.005492, 17.957928], [2.795206, 2.832737, 1.987331], [2.824331, 2.824403, 9.974789], [2.795903, 2.819212, 17.94687], [1.410264, 1.436019, 3.993029], [1.411022, 1.410847, 11.971516], [1.418186, 1.386388, 20.023563], [4.245705, 1.436758, 3.969844], [4.237931, 1.410835, 11.971311], [4.206382, 1.390902, 19.936883], [1.414425, 4.267214, 4.001473], [1.410916, 4.237778, 11.971533], [1.413317, 4.256393, 20.004175], [4.243184, 4.268295, 3.977881], [4.237824, 4.237766, 11.971328], [4.204757, 4.25923, 19.920025], [-0.003514, 0.011917, 5.986153], [-0.000229, -0.000284, 13.96676], [2.831251, 2.828463, 5.988382], [2.824515, 2.82421, 13.968055], [2.905484, 2.846906, 21.90537], [-0.006148, 0.093315, 0.042266], [-5.1e-05, -0.000129, 7.980948], [0.014142, 0.002913, 15.945697], [2.824449, 2.824371, 7.980948], [2.835805, 2.826677, 15.97283], [0.003561, -0.07498, 4.009777], [-7.7e-05, -0.000193, 11.971422], [0.057071, -3.6e-05, 19.932957], [2.823137, 2.745452, 3.958592], [2.824423, 2.824307, 11.971422], [2.896884, 2.827053, 19.98538], [2.825881, -0.001437, 1.990943], [2.824417, -0.000143, 9.979514], [2.840184, 0.001289, 17.936604], [0.005938, 2.834448, 1.980282], [-4.7e-05, 2.824368, 9.97953], [0.020103, 2.825408, 17.952815], [2.826663, -0.01759, 5.98423], [2.824429, -0.000244, 13.96333], [-0.000196, 2.808479, 5.983963], [-0.000107, 2.824245, 13.963314], [0.014101, 2.827703, 22.009478], [1.505149, 1.403743, 23.799943], [1.368404, 1.498209, 31.664343], [1.351301, 1.492501, 39.647761], [4.170473, 1.39561, 24.03042], [4.091028, 1.344761, 32.081761], [4.054784, 1.320114, 40.031708], [4.230299, 1.36934, 0.017963], [1.530673, 4.259995, 23.839833], [1.521336, 4.295879, 31.717055], [1.504008, 4.288514, 39.696843], [4.226955, 4.201082, 24.101307], [4.24396, 4.142432, 32.134473], [4.239179, 4.12632, 40.085411], [4.230823, 4.206958, 0.009163], [0.228117, -0.048632, 25.981403], [0.258494, 0.043604, 33.93705], [0.197413, -0.084831, 41.905405], [2.64505, 2.785549, 25.887111], [2.528945, 2.803441, 33.843185], [2.558387, 2.805471, 41.820384], [1.321194, 1.404843, 28.129827], [1.290837, 1.439091, 36.117778], [1.261563, 1.410063, 44.003349], [4.152387, 1.252139, 27.772569], [4.147104, 1.279259, 35.698261], [4.093286, 1.189277, 43.743026], [1.460742, 4.333559, 28.101402], [1.450718, 4.358321, 36.061996], [1.460275, 4.347214, 44.016939], [4.331877, 4.163804, 27.688304], [4.306984, 4.198489, 35.642479], [4.342278, 4.111546, 43.702494], [5.516935, 5.629737, 21.887803], [5.356758, 5.540012, 29.864013], [5.339327, 5.593976, 37.823207], [5.456128, 5.537293, 45.842067], [3.086017, 2.834487, 29.960572], [3.068877, 2.834139, 37.917072], [2.944553, 2.769718, 45.89993], [0.01732, 0.012178, 23.938086], [-0.018318, -0.00418, 31.899408], [-0.037073, 0.005361, 39.85833], [2.776363, 2.803878, 23.976105], [2.806182, 2.82032, 31.899408], [2.800163, 2.806678, 39.865131], [2.845144, 2.929983, 0.039954], [-0.014149, 0.036849, 27.918459], [-0.025589, -0.00571, 35.880129], [-0.015903, 0.032657, 43.848964], [2.808631, 2.816278, 27.930726], [2.798911, 2.81879, 35.880129], [2.783216, 2.796038, 43.864142], [2.817913, 5.633677, 25.906261], [2.813025, 5.597023, 33.887839], [2.793191, 5.59309, 41.86656], [5.535446, 2.947834, 25.88998], [5.588282, 2.778425, 33.890141], [5.59426, 2.929854, 41.868261], [2.866593, -0.004652, 22.027574], [2.795671, 0.04533, 29.912828], [2.784796, 0.040557, 37.872418], [2.783498, 0.053893, 45.880917], [0.009591, 2.941103, 29.894979], [0.00954, 2.859155, 37.870117], [-0.057075, 3.000369, 45.860548]]}}, "run_times": ["r²SCAN relaxation of a strained layer in the DFT code, 4 runs (20 atoms): 39 to 114 s each on 16 vCPUs (AMD EPYC).", "r²SCAN bands and permittivity of a strained layer in the DFT code, 2 runs (20 atoms): 71 to 141 s each on 16 vCPUs (AMD EPYC, Intel Xeon).", "r²SCAN, HSE06, dielectric-dependent hybrid and spin–orbit levels of a strained layer in the DFT code, 2 runs (20 atoms): 190 to 219 s each on 16 vCPUs (Intel Xeon).", "r²SCAN relaxation of the superlattice (120 atoms): 362 s on 16 vCPUs (Intel Xeon)."]}